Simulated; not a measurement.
{"formula": "KAgCrO4", "space_group": "P2_1/m", "property": "Bader charges", "method": {"name": "r²SCAN, with Bader's analysis of the density", "program": "our DFT code", "known_error": "In our tests on over 100 crystals, our DFT code's and VASP's mean charges of an element differed by 0.01 e in the median, and by about 0.3 e at most, in perchlorates, where our DFT code's match a calculation with all the electrons."}, "notes": ["A Bader charge is not an oxidation state: in a salt it's usually smaller, and in an alloy it also counts how the atoms share the space.", "Our own script averages the atoms' charges, and gives any maximum of the density on a bond between two like atoms of a non-metal or metalloid to those atoms.", "The remaining notes are on the crystal's structure and ground state.", "The gap in r²SCAN is typically 20 to 30% too narrow, by our tests."], "structure": {"cell": {"a": 5.695, "b": 6.165, "c": 7.09, "beta": 111.92}, "sites": [["K", "2e", 0.1992, 0.25, 0.4595], ["Ag", "2e", 0.4254, 0.25, 0.0501], ["Cr", "2e", 0.7814, 0.25, 0.8381], ["O", "2e", 0.0415, 0.25, 0.787], ["O", "2e", 0.8461, 0.25, 0.0844], ["O", "4f", 0.3909, 0.5335, 0.2623]], "relaxed_in": "r²SCAN", "starting_structure": "a calculated one from the Alexandria database"}, "values": {"mean_charges_e": {"K": 0.89, "Ag": 0.75, "Cr": 2.16, "O": -0.95}, "mean_basin_volumes_Å3": {"K": 20.1, "Ag": 19.3, "Cr": 7.1, "O": 16.4}}, "ground_state": {"method": "r²SCAN", "program": "our DFT code", "energy_above_hull_meV_per_atom": 41, "magnetic_order": "none"}, "notes_on_the_results": {"notes": ["The basins leave out 3% of the cell, where the density is under 0.001 electrons per bohr³."]}, "run_times": {"this_property": ["Our DFT code, r²SCAN single point with Bader charges (14 atoms, 160 k-points): 23 s on 4 vCPUs (Intel Xeon)."]}}